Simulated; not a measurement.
{"formula": "AgAlTe2", "space_group": "I-42d", "property": "Raman spectrum", "method": {"name": "harmonic modes at Γ, from force constants by displacements in r²SCAN+rVV10, and Born charges and Raman tensors by perturbation theory in r²SCAN, with Placzek's formula for a powder's areas at 532 nm and 300 K, off resonance", "program": "The DFT code, with our own scripts for the modes, their symmetries and their areas", "known_error": "In our tests on 40 insulators, half of 110 measured Raman lines were met within 1.4%, and nine in ten within 7%."}, "notes": ["Strongest means of largest area. Widths aren't calculated, and a narrow line may stand taller.", "Stability away from Γ wasn't calculated.", "The values leave out spin–orbit coupling.", "The remaining notes are on the crystal's structure and ground state.", "r²SCAN+rVV10 puts Cu's and Ag's filled d levels too high, so such a compound's gap is typically 0.6 to 1.1 eV too narrow, and can close.", "With spin–orbit coupling a gap in r²SCAN+rVV10 is usually too narrow, so it needn't be nearer the real one than the gap without."], "caution": "Some of these results are doubtful; see the notes after them.", "values": {"lines_allowed_by_symmetry": 13, "strongest_line_cm-1": null, "strongest_line_percent_of_area": null, "strongest_line_efficiency_1e-9_per_cm_per_sr": null, "total_efficiency_1e-9_per_cm_per_sr": null, "lines": [{"frequency_cm-1": 29, "symmetry": "E", "area_percent_of_strongest": null, "kinetic_energy_and_motion": "Ag 55%, Te 43%"}, {"frequency_cm-1": 56, "symmetry": "B2", "area_percent_of_strongest": null, "kinetic_energy_and_motion": "Te 47%, Ag 41%"}, {"frequency_cm-1": 56, "symmetry": "B1", "area_percent_of_strongest": null, "kinetic_energy_and_motion": "Ag 71%, Te 26%"}, {"frequency_cm-1": 120, "symmetry": "E", "area_percent_of_strongest": null, "kinetic_energy_and_motion": "Ag 50%, Te 46%; stretches Ag–Te"}, {"frequency_cm-1": 130, "symmetry": "A1", "area_percent_of_strongest": null, "kinetic_energy_and_motion": "Te 100%"}, {"frequency_cm-1": 133, "symmetry": "B2", "area_percent_of_strongest": null, "kinetic_energy_and_motion": "Te 67%, Ag 31%; stretches Ag–Te"}, {"frequency_cm-1": 134, "symmetry": "B1", "area_percent_of_strongest": null, "kinetic_energy_and_motion": "Te 68%, Ag 29%; stretches Ag–Te"}, {"frequency_cm-1": 136, "symmetry": "E", "area_percent_of_strongest": null, "kinetic_energy_and_motion": "Te 59%, Ag 41%; stretches Ag–Te"}, {"frequency_cm-1": 316, "symmetry": "E", "area_percent_of_strongest": null, "kinetic_energy_and_motion": "Al 91%; stretches Al–Te"}, {"frequency_cm-1": 318, "symmetry": "B1", "area_percent_of_strongest": null, "kinetic_energy_and_motion": "Al 94%; stretches Al–Te"}], "other_lines_cm-1": [75, 288, 294], "optical_modes_by_where_symmetry_allows_them": {"Raman": "A1 + 3B1", "Raman and infrared": "3B2 + 6E", "neither Raman nor infrared": "2A2"}, "mean_electronic_permittivity": 7.62}, "structure": {"cell": {"a": 6.346, "c": 12.017}, "sites": [["Ag", "4a", 0, 0, 0], ["Al", "4b", 0, 0, 0.5], ["Te", "8d", 0.2708, 0.25, 0.125]], "relaxed_in": "r²SCAN+rVV10", "starting_structure": "a measured one from the Crystallography Open Database"}, "ground_state": {"method": "r²SCAN+rVV10", "program": "dft", "energy_above_hull_meV_per_atom": 0, "magnetic_order": "none"}, "notes_on_the_results": {"notes": ["Of the 13 lines, 10 are described in full.", "The program's own bound on the numerical error of the Raman tensors, in r²SCAN, stayed over a quarter of their largest entry on the meshes that were tried. That happens where the bands are light and the gap is narrow, and here the gap on the k-mesh is about 1.7 eV. So the lines' areas are unsettled, and nothing that rests on them counts as a value.", "Its lines under 50 cm⁻¹ aren't counted among the strongest, in the shares or in the efficiencies. They lie close to the laser's own line, and their areas go nearly as the inverse square of an unsure frequency. As calculated, and in percent of the strongest line above 50 cm⁻¹, the area is 3 at 29 cm⁻¹.", "By the unsettled areas, the line of largest area above 50 cm⁻¹, at 130 cm⁻¹ and of symmetry A1, has an efficiency of 2505 × 10⁻⁹ per cm and steradian, and 61% of the area of all the transverse lines above 50 cm⁻¹. Together, they have 4089 in the same unit.", "The Raman tensors hadn't settled with the k-points and the real-space grids. The DFT code bounds their error by 43% of the largest entry, and a strength goes as their square.", "With a least direct gap of only 1.71 eV in r²SCAN+rVV10, the Raman strengths are rough, and in our test a gap of 1.2 eV gave ZnO the wrong strongest line. They grow fast as a gap narrows, so any error in the gap shows in them, and a laser of 2.33 eV that is near the real gap, or above it, gives other strengths, by resonance.", "Polar modes are given at their transverse frequencies, with only the Raman area that is scattered near those. Their longitudinal and oblique waves scatter at other frequencies, up to 333 cm⁻¹, and are left out of the lines, the total and the shares."]}, "run_times": {"this_property": ["r²SCAN+rVV10 finite-difference Γ-point phonons with their ground state (8 atoms, 75 k-points): 3.0 min on 16 vCPUs (AMD EPYC).", "r²SCAN DFPT permittivity and Born charges with their ground state (8 atoms, 75 k-points, 768-point k-mesh for the field's response in a reduced basis): 4.2 min on 16 vCPUs (AMD EPYC).", "r²SCAN DFPT Raman tensors and χ⁽²⁾ with their ground state, 2 runs (8 atoms, 6×6×6 k-mesh for the field's response in a reduced basis): 16 min (4×4×4 k-mesh) and 19 min (5×5×5 k-mesh) on 16 vCPUs (AMD EPYC).", "Together these used 11 vCPU-hours."]}}